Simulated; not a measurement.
{"formula": "BaVN3", "space_group": "Cmcm", "property": "Bader charges", "method": {"name": "r²SCAN, with Bader's analysis of the density", "program": "our DFT code", "known_error": "In our tests on over 100 crystals, our DFT code's and VASP's mean charges of an element differed by 0.01 e in the median, and by about 0.3 e at most, in perchlorates, where our DFT code's match a calculation with all the electrons."}, "notes": ["Sites are numbered by element in the order of the structure's list, and are given only where an element's atoms differ by 0.05 e or more.", "A Bader charge is not an oxidation state: in a salt it's usually smaller, and in an alloy it also counts how the atoms share the space.", "Our own script averages the atoms' charges, and gives any maximum of the density on a bond between two like atoms of a non-metal or metalloid to those atoms.", "Electrons between the atoms, as in an electride, count as an atom's unless the density has a maximum there."], "caution": "The crystal's structure or ground state is in some doubt; see the notes after the results.", "values": {"mean_charges_e": {"Ba": 1.5, "V": 1.83, "N": -1.11}, "charges_of_unlike_sites_e": {"N1": -1.52, "N2": -0.91}, "mean_basin_volumes_Å3": {"Ba": 25.0, "V": 8.6, "N": 14.8}}, "structure": {"cell": {"a": 4.227, "b": 12.788, "c": 5.774}, "sites": [["Ba", "4c", 0, 0.363, 0.25], ["V", "4c", 0, 0.0862, 0.25], ["N", "4a", 0, 0, 0], ["N", "8g", 0.1571, 0.6711, 0.25]], "relaxed_in": "r²SCAN", "starting_structure": "a calculated one from the Open Quantum Materials Database"}, "ground_state": {"method": "r²SCAN", "program": "our DFT code", "energy_above_hull_meV_per_atom": 65, "magnetic_order": "none"}, "notes_on_the_results": {"notes": ["The remaining notes are on the crystal's structure and ground state.", "The ground state's bands, in r²SCAN, touch or overlap only slightly, and that functional can close a real gap."]}, "run_times": {"this_property": ["Our DFT code, r²SCAN single point with Bader charges (10 atoms, 576 k-points): 22 s on 4 vCPUs (AMD EPYC)."]}}